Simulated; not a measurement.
{"formula": "CaNi4O8", "space_group": "R-3m", "property": "pair of antisites", "of": {"defect": "Ca and Ni on each other's sites", "charge": 0}, "method": {"name": "r²SCAN+U (U = 2.4 eV on Ni) supercell, relaxed in a fixed cell", "program": "dft", "known_error": "It wasn't checked against measurement; in seven tests a larger cell changed it by up to 0.34 eV, and may change it by more where the two atoms aren't neighbours or leave their sites."}, "notes": ["Two nearby atoms of unlike elements, from among Ca and Ni, were exchanged in an antiferromagnetic supercell of 78 atoms that repeats every 10.3 Å, and all atoms were relaxed in the fixed cell.", "Only the neutral defect was calculated, though in a crystal with a gap a charged one may cost less.", "An element's sites are numbered in the order in which the structure lists them.", "The remaining notes are on the crystal's structure and ground state.", "In our tests on oxides of divalent Mn or Ni, the gap in r²SCAN with a U was mostly too narrow, by up to 1.8 eV.", "r²SCAN+U can choose the wrong magnetic order, or give one to a crystal that really has none."], "caution": "Some of these results are doubtful; see the notes after them.", "structure": {"cell": {"a": 5.662, "c": 16.746}, "sites": [["Ca", "3a", 0, 0, 0], ["Ni", "3b", 0, 0, 0.5], ["Ni", "9d", 0.5, 0, 0.5], ["O", "6c", 0, 0, 0.2233], ["O", "18h", 0.1557, 0.8443, 0.1073]], "relaxed_in": "r²SCAN+U (U = 2.4 eV on Ni)", "starting_structure": "a calculated one from the Materials Project"}, "values": {"energy_to_exchange_two_nearby_atoms_eV": 2.62}, "ground_state": {"method": "r²SCAN+U", "program": "dft", "energy_above_hull_meV_per_atom": 24, "magnetic_order": "antiferromagnetic"}, "notes_on_the_results": {"notes": ["The cheapest pair is Ca–Ni1 (4.30 Å), whose exchange takes 2.62 eV.", "The mean distance to the atoms that were nearest to each site goes from 2.36 to 2.15 Å with Ni on Ca's site (6 O, which end at 2.02 to 2.21 Å) and from 2.01 to 2.18 Å with Ca on Ni1's site (6 O). The distances that shorten by 0.4 Å or more, to under 3.6 Å, are 2 O–O from 3.90 to 3.34 Å and 3 O–O from 3.90 to 3.48 Å.", "The exchanged atoms' moments: Ni +1.7 μB, against +1.7 on its own site. Each is counted in a sphere whose size follows the atom's shortest bond, so part of a change can come from that. The crystal's gap in r²SCAN+U is 0.63 eV, and the swap leaves no level deep in it, and no free electrons or holes.", "With a U, electrons can settle in several states. Those beside the swap weren't fully searched, and no start moved an electron between atoms, so a lower state may have been missed.", "A learned potential (PET-OMat) gave DFT its first guesses, and found no other low minimum by pushing the atoms around this pair, leaving aside any in which it goes back. Also relaxed: Ca–Ni2 (3.23 Å), 0.90 eV higher; another Ca–Ni2 (3.23 Å), 0.92 eV higher."]}, "run_times": {"this_property": ["The learned potential PET-OMat, relaxations of a supercell with an antisite pair (78 atoms, 3 defect positions): 72 s on 16 vCPUs (AMD EPYC).", "r²SCAN+U relaxation in a fixed cell, 4 runs (78 atoms, 12 k-points, spin-polarised): from 1.7 min (5 steps) to 5.6 min (12 steps) on 16 vCPUs (AMD EPYC), summing to 14 min.", "r²SCAN+U single point, 6 runs (spin-polarised): from 21 s (26 atoms, 36 k-points) to 5.3 min (78 atoms, 48 k-points) on 16 vCPUs (AMD EPYC), summing to 10 min.", "Together these used 6.8 vCPU-hours.", "Its runs, timed or not, include those on the perfect crystal."]}}